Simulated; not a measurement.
{"formula": "SmSbTe", "space_group": "P4/nmm", "property": "plasma frequency and Fermi velocity", "method": {"name": "r²SCAN+rVV10", "program": "Our DFT code and BoltzTraP2 26.3.1", "known_error": "In our tests on 28 metals, its plasma frequencies missed the measured ones by 13% in the median and were mostly too high, most of all in the magnets Fe and FeSn, at 1.7 and 2.6 times the measured."}, "notes": ["The remaining notes are on the crystal's structure and ground state.", "Sm is calculated as trivalent, with its 4f electrons held in the core, so their moment and levels are left out. Its PAW file is pslibrary's, regenerated with an added f projector that was set by agreement with VASP.", "Sm's empty 4f level may really lie below the conduction band, and narrow the gap.", "The ground state's values with spin–orbit coupling are our DFT code's without it, plus the changes that VASP finds in r²SCAN, since our DFT code can't add it with our PAW files that hold 4f electrons in the core."], "caution": "Some of these results are doubtful; see the notes after them.", "structure": {"origin_choice": 2, "cell": {"a": 4.285, "c": 9.423}, "sites": [["Sm", "2c", 0.25, 0.25, 0.2758], ["Sb", "2a", 0.75, 0.25, 0], ["Te", "2c", 0.25, 0.25, 0.6234]], "relaxed_in": "r²SCAN+rVV10", "starting_structure": "a calculated one from the Materials Project"}, "values": {"plasma_frequency_eV": null, "rms_fermi_velocity_1e5_m_per_s": null, "resistivity_times_mean_free_path_1e-16_ohm_m2": null}, "ground_state": {"method": "r²SCAN+rVV10", "program": "our DFT code", "energy_above_hull_meV_per_atom": 0, "magnetic_order_without_4f_moments": "none"}, "notes_on_the_results": {"notes": ["The sums over the Fermi surface are at 300 K, without spin–orbit coupling. The plasma frequency is Drude's, unscreened. All electrons are taken to have one mean free path λ, which isn't calculated. Correlations that make electrons heavier are left out. The figures below failed a check, so they are only a guide, and aren't given as values.", "The plasma frequency is 4.52 eV in the ab plane and 1.09 along c, with a root mean square of 3.75. The root-mean-square velocity is 8.03 × 10⁵ m/s. On their own k-mesh, these sums have 0.24 states per eV and atom at the Fermi level.", "The resistivity times λ is 28.5 × 10⁻¹⁶ Ω m² in the ab plane and 138 along c, with a harmonic mean of 38.7.", "These figures aren't settled: between the two densest k-meshes that were used, the lowest, the middle and the highest plasma frequency differ by 0.04, 0.33 and 0.33 eV, and their root mean square by 7%.", "These figures fail our check of the slopes at some points, where the interpolated ones are about 11% too shallow."]}, "run_times": {"this_property": ["Our DFT code, r²SCAN+rVV10 single point with band energies, 2 runs (6 atoms, 128 k-points): 8 s (bands at 56 k-points) and 13 s (bands at 126 k-points) on 4 vCPUs (AMD EPYC).", "Our DFT code, r²SCAN+rVV10 single point with band energies, 16 runs (6 atoms, 128 k-points): from 9 s (bands at 320 k-points) to 36 s (bands at 2,772 k-points) on 16 vCPUs (AMD EPYC), summing to 5.5 min.", "BoltzTraP2, band interpolation and Boltzmann transport, 5 runs (6 atoms): from 7 s (5 bands, 56 irreducible k-points) to 33 s (5 bands, 1,904 irreducible k-points) on 4 vCPUs (AMD EPYC), summing to 71 s.", "BoltzTraP2, band interpolation and Boltzmann transport, 2 runs (6 atoms, 5 bands): 2.2 min (5,060 irreducible k-points) and 19 min (13,860 irreducible k-points) on 32 vCPUs (AMD EPYC).", "Together these used 13 vCPU-hours."]}}